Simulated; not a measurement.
{"formula": "Fr2RbAmF6", "space_group": "R-3m", "property": "relaxed structure and formation energy", "method": {"name": "r²SCAN", "program": "dft", "known_error": "On compounds of Pa to Cm in our tests, with or without rVV10, it missed over 50 measured formation enthalpies by 0.07 to 0.08 eV per atom and 147 volumes by 2.2% on average."}, "notes": ["DFT took every step of the relaxation. No distortion of lower symmetry was looked for, except any that an order of spins or orbitals brings, so the crystal may be unstable against one.", "The values with spin–orbit coupling rest on a further run, with no atom moved and the spins started along c. All the others leave it out. With Pa to Cm we haven't tested the coupling's effect on the formation energy against measurement, and it can differ much between functionals and between programs.", "The hull is built from a list of measured and predicted phases of these elements, in the same method. Most of those were relaxed by a learned potential and then loosely by DFT, which in a few left the potential's cell as it was.", "The density takes Am's mass number as 243.", "Nearly all the compounds of Am and Fr from which the hull is built are copies of like elements' compounds, so a missing competing phase is likelier than usual.", "A partly filled 5f shell has several states in r²SCAN, and a calculation can end in one that is up to 0.1 eV per atom above the lowest, with another gap and another ranking of the magnetic orders. An order of the 5f electrons can distort a crystal far more here than it really does: in our tests it strained a cubic one by 3.5%. In our tests against measurement, r²SCAN bound trivalent americium too weakly, by about 0.8 eV for each Am atom, and tetravalent by 0.4. So it can make americium divalent where it really isn't.", "The moments on americium are the spins alone, without the orbital moment. In trivalent americium, the usual kind, the orbital moment cancels the spin, so americium may really have no moment.", "Francium and americium have no stable isotopes, so this crystal is radioactive.", "With spin–orbit coupling a gap in r²SCAN is usually too narrow, so it needn't be nearer the real one than the gap without.", "r²SCAN can choose the wrong magnetic order, or give one to a crystal that really has none."], "caution": "Some of these results are doubtful; see the notes after them.", "values": {"formation_energy_eV_per_atom": -3.314, "energy_above_hull_meV_per_atom": 15, "band_gap_eV": 0.92, "gap_is_direct": false, "least_direct_gap_eV": 0.94, "density_g_per_cm3": 6.06, "volume_Å3_per_atom": 24.37, "magnetic_order": "ferromagnetic", "kind_of_order_is_decided_in_this_method": false, "net_moment_μB_per_formula_unit": 6.0, "formation_energy_with_spin_orbit_eV_per_atom": -3.328, "band_gap_with_spin_orbit_eV": 0.65, "dimensions_of_bonding": 3, "is_polar": false, "nearest_neighbours_Å": {"Am–F": 2.27, "Rb–F": 2.69, "Fr–F": 3.23}, "neighbours": {"Fr": "12 F (3 at 3.23, 6 at 3.47 and 3 at 3.88 Å) [FrF₁₂ cuboctahedron]", "Rb": "6 F at 2.69 Å [RbF₆ octahedron, angles 84 to 96°]", "Am": "6 F at 2.27 Å [AmF₆ octahedron, angles 86 to 94°]", "F": "1 Am at 2.27 Å, 1 Rb at 2.69 Å and 4 Fr (1 at 3.23, 2 at 3.47 and 1 at 3.88 Å)"}, "lowest_mixture_of_other_formulas": [{"formula": "Fr2AmF5", "space_group": "Pnma", "share_of_atoms": 0.4, "formation_energy_eV_per_atom": -3.441, "structure_is_by_analogy": true}, {"formula": "Rb2AmF5", "space_group": "Pnma", "share_of_atoms": 0.4, "formation_energy_eV_per_atom": -3.503, "structure_is_by_analogy": true}, {"formula": "FrF", "space_group": "Fm-3m", "share_of_atoms": 0.2, "formation_energy_eV_per_atom": -2.761, "structure_is_by_analogy": true}], "energy_above_that_mixture_meV_per_atom": 15}, "structure": {"cell": {"a": 6.945, "c": 17.5}, "sites": [["Fr", "6c", 0, 0, 0.238], ["Rb", "3a", 0, 0, 0], ["Am", "3b", 0, 0, 0.5], ["F", "18h", 0.1598, 0.8402, 0.5694]], "relaxed_in": "r²SCAN", "before_relaxation": {"source": "a guess, made by putting other elements into another crystal's structure, with its cell estimated from like compounds, by learned potentials and a fit to DFT's volumes", "space_group": "Fm-3m", "cell": {"a": 9.92}, "sites": [["Fr", "8c", 0.25, 0.25, 0.25], ["Rb", "4a", 0, 0, 0], ["Am", "4b", 0.5, 0.5, 0.5], ["F", "24e", 0.2715, 0, 0]]}}, "notes_on_the_results": {"notes": ["The lowest orders that were compared lie within 1 meV per magnetic atom of each other, so in this method the crystal would order only below about 10 K, if at all, unless other pairs of spins couple more strongly.", "The crystal's relaxation began in space group Fm-3m with 10 atoms in the primitive cell, and didn't keep that symmetry.", "The formation energy is relative to bcc Fr (a calculated form, as the solid has never been made), bcc Rb, distorted double hcp Am (antiferromagnetic in r²SCAN, unlike the real metal) and F₂ molecules.", "Another structure of this formula, one built by analogy with a form of Cs₂RbYF₆, in space group Fm-3m, lies 6 meV per atom above the crystal.", "The magnetic order is undecided, since the lowest states are too close to rank with confidence.", "The starting structure's symmetry leaves electrons in a partly filled degenerate level, so strains that split it were tried too, and led to this state.", "Spin–orbit coupling, which the search of orders leaves out, splits an f shell's levels by itself, so the real crystal may gain nothing by distorting.", "The band gap is indirect, from Γ to the zone-boundary point k = (0, 0, 1.5). Both edges of the gap belong to the majority spin. The least direct gap within one spin lies at the zone-boundary point k = (0, 0, 1.5). r²SCAN puts the filled 5f levels of americium too high and the empty ones too low, so the real gap may be much wider than r²SCAN's, as it was by 1.5 to 2 eV in our tests of three dioxides. Here k is in the reciprocal axes of the conventional cell."]}, "run_times": {"relaxation_and_ground_state": ["r²SCAN single point, 15 runs (spin-polarised): from 28 s (10 atoms, 5×5×5 k-mesh, light settings) to 2.0 min (20 atoms, 64 k-points, light settings) on 4 vCPUs (Intel Xeon), summing to 13 min.", "r²SCAN single point, 6 runs (spin-polarised): from 16 s (20 atoms, 64 k-points, light settings) to 3.2 min (40 atoms, 64 k-points, light settings) on 16 vCPUs (Intel Xeon), summing to 6.5 min.", "r²SCAN relaxation, 4 runs (spin-polarised): from 42 s (10 atoms, 6×6×6 k-mesh, 5 steps) to 94 s (20 atoms, 36 k-points, 5 steps) on 16 vCPUs (Intel Xeon), summing to 4.9 min.", "r²SCAN single point with band energies, 2 runs (10 atoms, 196 k-points, spin-polarised): 28 s (bands at 24 k-points) and 43 s (bands at 65 k-points) on 16 vCPUs (Intel Xeon).", "r²SCAN single point with band energies (10 atoms, 4×4×4 k-mesh, bands at 10 k-points, spin-polarised): 68 s on 4 vCPUs (Intel Xeon).", "r²SCAN+SOC single point with band energies, 2 runs (10 atoms, 4×4×4 k-mesh): 87 s (bands at 10 k-points) and 2.2 min (with a search for the band edges over many further k-points) on 16 vCPUs (Intel Xeon).", "Together these used 5.3 vCPU-hours."]}}